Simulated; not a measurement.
{"formula": "C11H14O5", "space_group": "P2_1", "property": "relaxed structure and formation energy", "method": {"name": "r²SCAN+rVV10", "program": "dft", "known_error": "On molecular and organic crystals with hydrogen in our tests, none with a Hubbard U, it put 14 formation energies 0.1 eV per atom below their measured enthalpies, and made volumes 5% too small, on average. Its competing phases and elements may have used any of our builds. Put on one zero, their energies agreed within 0.13 meV per atom in nine of ten, but about one magnetic run in fifty ended in another state."}, "notes": ["The hull is built from a list of measured and predicted phases of these elements, in the same method. Most of those were relaxed by a learned potential and then loosely by DFT, which in a few left the potential's cell as it was.", "The formation energy leaves out zero-point energy, which matters with so much hydrogen.", "The cohesive energy is relative to free atoms, and not to free molecules.", "An organic compound can lie far above the hull and still keep, since its bonds change only over high barriers.", "The groups are judged by their atoms' distances, and leave out bonds to metals.", "A label such as C1 counts that element's sites, in the structure's order.", "The formation energy is relative to graphite, H₂ molecules and O₂ molecules.", "Our list of phases has no other structure of this formula, so none was compared.", "In a crystal of molecules, the gap in r²SCAN+rVV10 was typically 35 to 45% narrower than by G₀W₀ in our tests."], "structure": {"cell": {"a": 7.401, "b": 5.552, "c": 12.614, "beta": 100.74}, "sites": [["C", "2a", 0.1277, 0, 0.2279], ["C", "2a", 0.1544, 0.9768, 0.1221], ["C", "2a", 0.1667, 0.2236, 0.4057], ["C", "2a", 0.1886, 0.2022, 0.2897], ["C", "2a", 0.2259, 0.9384, 0.9138], ["C", "2a", 0.2471, 0.1578, 0.0769], ["C", "2a", 0.2766, 0.3849, 0.2424], ["C", "2a", 0.3007, 0.1295, 0.5978], ["C", "2a", 0.3075, 0.0675, 0.4812], ["C", "2a", 0.3065, 0.3635, 0.1375], ["C", "2a", 0.371, 0.4199, 0.7347], ["H", "2a", 0.1008, 0.7498, 0.6174], ["H", "2a", 0.0594, 0.8561, 0.2632], ["H", "2a", 0.0768, 0.9156, 0.9029], ["H", "2a", 0.1047, 0.8174, 0.0766], ["H", "2a", 0.1535, 0.7838, 0.4744], ["H", "2a", 0.1896, 0.4111, 0.4314], ["H", "2a", 0.2644, 0.9659, 0.8358], ["H", "2a", 0.2325, 0.4139, 0.752], ["H", "2a", 0.2943, 0.7777, 0.9526], ["H", "2a", 0.3212, 0.5462, 0.2887], ["H", "2a", 0.3762, 0.5034, 0.1006], ["H", "2a", 0.4239, 0.6026, 0.7397], ["H", "2a", 0.4458, 0.1097, 0.4679], ["H", "2a", 0.4612, 0.3025, 0.7902], ["O", "2a", -0.0081, 0.1413, 0.4229], ["O", "2a", 0.2399, -0.0024, 0.66], ["O", "2a", 0.2762, 0.821, 0.4616], ["O", "2a", 0.2844, 0.1492, 0.9757], ["O", "2a", 0.3697, 0.3449, 0.6249]], "relaxed_in": "r²SCAN+rVV10", "before_relaxation": {"source": "a measured one from the Crystallography Open Database", "space_group": "P2_1", "cell": {"a": 7.77, "b": 5.706, "c": 12.719, "beta": 101.32}, "sites": [["C", "2a", 0.1288, 0, 0.2279], ["C", "2a", 0.1517, 0.9733, 0.1232], ["C", "2a", 0.174, 0.2202, 0.4041], ["C", "2a", 0.1923, 0.1939, 0.2884], ["C", "2a", 0.2203, 0.9261, 0.9158], ["C", "2a", 0.2408, 0.1446, 0.0774], ["C", "2a", 0.2782, 0.3662, 0.2405], ["C", "2a", 0.2956, 0.1274, 0.5961], ["C", "2a", 0.3026, 0.0644, 0.4804], ["C", "2a", 0.3029, 0.3412, 0.1369], ["C", "2a", 0.3694, 0.4145, 0.7309], ["H", "2a", 0.0688, 0.7474, 0.6081], ["H", "2a", 0.0692, 0.8847, 0.2582], ["H", "2a", 0.0953, 0.9083, 0.9065], ["H", "2a", 0.1076, 0.8417, 0.0839], ["H", "2a", 0.1655, 0.7969, 0.4634], ["H", "2a", 0.1949, 0.3843, 0.4257], ["H", "2a", 0.2526, 0.9376, 0.8469], ["H", "2a", 0.2536, 0.4008, 0.7462], ["H", "2a", 0.2772, 0.7928, 0.9536], ["H", "2a", 0.3195, 0.5, 0.2791], ["H", "2a", 0.3616, 0.4572, 0.1065], ["H", "2a", 0.4057, 0.5756, 0.7371], ["H", "2a", 0.4214, 0.097, 0.469], ["H", "2a", 0.4497, 0.3214, 0.7811], ["O", "2a", 0.0044, 0.1521, 0.4207], ["O", "2a", 0.2315, 0.0075, 0.6556], ["O", "2a", 0.2686, 0.8242, 0.4619], ["O", "2a", 0.2733, 0.1332, 0.9759], ["O", "2a", 0.3683, 0.3325, 0.6229]]}}, "values": {"formation_energy_eV_per_atom": -0.367, "energy_above_hull_meV_per_atom": 210, "cohesive_energy_eV_per_atom": 4.76, "band_gap_eV": 3.81, "gap_is_direct": true, "least_direct_gap_eV": 3.81, "density_g_per_cm3": 1.48, "volume_Å3_per_atom": 8.49, "magnetic_order": "none", "covalent_groups_of_non_metals_per_formula_unit": {"C11H14O5": 1}, "dimensions_of_bonding": 0, "is_polar": true, "nearest_neighbours_Å": {"H–O": 0.97, "C–H": 1.08, "C–O": 1.22, "C–C": 1.39}, "neighbours": {"C1, C2, C7 and C10": "1 H at 1.08 to 1.09 Å and 2 C at 1.39 to 1.40 Å (C–C–C 120 to 121°)", "C3 and C9": "1 H at 1.09 Å, 1 O at 1.40 to 1.43 Å and 2 C at 1.51 to 1.54 Å", "C4": "3 C (1 at 1.39, 1 at 1.40 and 1 at 1.51 Å)", "C5 and C11": "3 H at 1.08 to 1.10 Å and 1 O at 1.43 to 1.44 Å", "C6": "1 O at 1.36 Å and 2 C at 1.40 Å", "C8": "2 O at 1.22 and 1.32 Å (123° apart) and 1 C at 1.52 Å", "H1": "1 O at 0.98 Å, facing 1 O at 1.74 Å (O–H···O 164°)", "H2, H3, H4, H6, H7, H8, H9, H10, H11, H12, H13 and H14": "1 C at 1.08 to 1.10 Å", "H5": "1 O at 0.97 Å, facing 1 O at 2.00 Å (O–H···O 146°)", "O1 and O3": "1 H at 0.97 to 0.98 Å and 1 C at 1.40 to 1.43 Å", "O2": "1 C at 1.22 Å", "O4 and O5": "2 C at 1.32 to 1.44 Å (116 to 117° apart)"}, "lowest_mixture_of_other_formulas": [{"formula": "H2O", "space_group": "R-3", "share_of_atoms": 0.5, "formation_energy_eV_per_atom": -1.067, "structure_is_from": "the Materials Project"}, {"formula": "C", "share_of_atoms": 0.333}, {"formula": "CH4", "space_group": "I-43m", "share_of_atoms": 0.167, "formation_energy_eV_per_atom": -0.258, "structure_is_from": "the Materials Project"}], "energy_above_that_mixture_meV_per_atom": 210}, "measured": ["Measured at an unlisted temperature: a = 7.770 Å, b = 5.706 Å, c = 12.719 Å and β = 101.32° (Zeitschrift für Kristallographie - New Crystal Structures 227, 27, 2012; COD 8103294). The relaxed volume is 7.9% smaller. In the measured cell, the relaxed fractional coordinates put every atom but H within 0.15 Å of its measured place, and every H within 0.28 Å. A measured place of H is often rough, above all where it was found with X-rays, which hardly see H and put it too near the atom that it is bonded to."], "notes_on_the_results": {"notes": ["DFT reaches this structure both by itself and after a learned potential has taken the relaxation's first steps. No distortion of lower symmetry was looked for, except any that an order of spins or orbitals brings, so the crystal may be unstable against one.", "Its volume ends 8% smaller than in the measured structure from which it began. The calculation leaves out thermal and zero-point expansion.", "The strongest bonds, judged by their lengths, form separate C₁₁H₁₄O₅ groups, and the shortest contact between those is H–O at 1.74 Å. Between atoms other than H it is O–O at 2.70 Å.", "No moments survive from a start with parallel spins.", "The band gap is direct, at the zone-boundary point k = (0.5, 0, −0.5). Here k is in the reciprocal axes of the conventional cell."]}, "run_times": {"relaxation_and_ground_state": ["The learned potential PET-MAD, first guess at the structure, which DFT may not use (60 atoms): 42 s on 4 vCPUs (AMD EPYC).", "r²SCAN+rVV10 single point, 2 runs (60 atoms, 18 k-points, spin-polarised): 11 to 22 s each on 16 vCPUs.", "r²SCAN+rVV10 relaxation, 4 runs (60 atoms): from 15 s (12 k-points, 10 steps) to 36 s (80 k-points, 2 steps) on 16 vCPUs, summing to 98 s.", "r²SCAN+rVV10 single point with band energies, 2 runs (60 atoms, 18 k-points): 16 s (bands at 33 k-points) and 27 s (bands at 73 k-points) on 16 vCPUs (AMD EPYC).", "Together these used 49 vCPU-minutes."]}}